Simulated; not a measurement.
{"material": "amorphous SiO₂/largely crystalline HfO₂ with an oxide layer of 50% Ba and 50% Yb", "family": "dipole layers between amorphous silica and largely crystalline hafnia", "design": {"dopant": "Ba", "codopant": "Yb", "share": 50}, "added_cations_1e14_per_cm2": {"Ba": 3.63, "Yb": 3.63}, "method": "Learned potentials made this structure. NEP89 quenched the two films, and PET-MAD relaxed them, and then, with every mass set to 25 u, melted the middle of the stack at 5000 K, held it at 3200 K for 4.5 ps, cooled it to 1400 K in 9 ps and then to 100 K, and relaxed it. r²SCAN in VASP at 420 eV (PAW, Γ point, dipole correction) then relaxed it for up to 12 steps, towards 0.12 eV/Å. Atoms tagged 0 stayed where the potentials put them, and those tagged 2 moved as one body. A threshold shift is the vacuum step of a blank, which is the same stack with a layer of HfO₂, less this stack's. The learned potential is poor for open 4f shells, so it melted Lu in place of Yb, and only the DFT relaxation tells the two apart. There Yb is trivalent, with its 4f electrons held in the core, so their levels are left out of the gap. Our DFT code has no PAW file of Eu, Gd or Yb with 4f in the core, so VASP calculated these cells. The undoped ones are our DFT code's.", "check_against_measurements": "This method missed its check: for six elements, differences between mean shifts were 0.32 V off, where 0.25 was allowed and predicting no change gives 0.44. That supports a large change's direction, and not its size. The other quantities are unchecked. No measured shift was compared for Ba. No measured shift was compared for Yb.", "limits": "There is no silicon channel, gate metal or fixed charge, and the layer was put at the interface by hand. The potentials have no explicit long-range electrostatics. PET-MAD's energies favour large dipoles more than r²SCAN's do, so it probably exaggerates differences between layers. The slab's free faces can set its gap. The melt's height is fixed by an assumed volume for each oxide, which the added thickness mostly repeats.", "note": "This is one small glass. Its step scatters from glass to glass by 0.6 to 1.2 V, depending on the layer, so only the mean of many is a prediction. A state's shares are of its weight inside VASP's PAW spheres, and another division would give other shares.", "zero_of_the_shifts": "The blank only adds HfO₂ to HfO₂, which should shift nothing, yet its vacuum step lies 0.26 ± 0.05 V from that of the stack with no layer, for an unknown cause. So the zero of these shifts is unsure by about that much, and those from the blank were mostly more negative than the measured ones.", "threshold_shift_of_all_cells_V": {"mean": -0.922, "standard_error": 0.08, "cells": 127, "mean_from_the_stack_with_no_layer": -0.654}, "r2SCAN": {"vacuum_step_hafnia_less_silica_eV": -0.872, "slab_gap_eV": 4.178, "highest_filled_state_shares": {"Si": 0.0, "O": 0.92, "Hf": 0.05, "Ba": 0.01, "Yb": 0.03}, "lowest_empty_state_shares": {"Si": 0.05, "O": 0.32, "Hf": 0.28, "Ba": 0.16, "Yb": 0.19}, "threshold_shift_V": -0.733, "largest_force_left_eV_per_angstrom": 0.358, "dopants": {"Ba": {"effective_coordination_number": 5.05, "oxygen_bond_angstrom": 2.698, "share_of_its_oxygens_on_Si": 0.42, "share_of_its_oxygens_on_Hf": 0.47}, "Yb": {"effective_coordination_number": 4.37, "oxygen_bond_angstrom": 2.127, "share_of_its_oxygens_on_Si": 0.43, "share_of_its_oxygens_on_Hf": 0.36}}, "Si_O_Si_bridges": 44, "oxygens_on_one_Si": 8, "O_O_bonds": 0}, "structure_from_the_learned_potentials": {"cell_angstrom": [10.5, 10.5, 30.0], "elements": "Si Si O O Si O O Si O Si Si Si O O O O Si Si O O O O Si O O O O O Si O Si O O O O O Si O Si O Si O O O O O O O O O Si O Si Si Si Si O Si O O O O O Si Si O O O O O O Si O Hf O Hf O O O O O O O O O Hf O Hf Hf O O O O O O Hf Hf O Hf Hf O O O O O O Hf Hf O Hf Hf Hf O O Hf O Hf O O Hf O Hf O O Hf Hf O Hf O O O O O O Hf O O O O Hf O Hf O O O Ba Ba O Yb Ba Ba O Yb O O O O O O Yb O Yb", "tags": "011000010001101000101101010110100101011010111000000101110001111011010101222121111121211212211212111121122221112122212222222212112221112211221111111111111111111111", "positions_angstrom": [[4.136, 7.156, 6.625], [6.527, 8.807, 12.338], [6.828, 4.006, 14.262], [8.192, 3.64, 8.943], [0.783, 10.255, 6.277], [3.46, 0.611, 9.309], [5.888, 6.121, 8.844], [3.32, 6.082, 14.798], [10.328, 5.417, 8.222], [1.398, 2.364, 6.77], [1.23, 7.497, 6.196], [6.278, 4.909, 15.554], [9.8, 9.874, 11.698], [1.045, 3.868, 6.346], [2.807, 2.984, 10.502], [9.166, 0.664, 9.142], [3.33, 0.616, 7.702], [4.938, 7.411, 9.24], [2.931, 7.539, 15.448], [4.761, 0.127, 7.162], [5.852, 1.882, 13.084], [9.694, 4.083, 16.093], [5.347, 4.935, 7.822], [3.525, 0.904, 11.907], [4.253, 4.158, 8.731], [6.184, 3.911, 16.848], [7.31, 9.97, 7.378], [1.016, 6.2, 10.331], [9.304, 8.507, 11.058], [4.71, 5.647, 6.506], [8.659, 3.713, 10.501], [0.608, 2.029, 8.152], [0.932, 1.259, 5.642], [1.16, 0.894, 10.474], [3.703, 7.352, 8.184], [4.686, 4.856, 11.345], [5.804, 9.42, 7.446], [5.269, 2.315, 10.611], [10.469, 5.85, 11.553], [8.168, 1.87, 6.996], [10.461, 1.549, 9.578], [9.794, 10.191, 6.873], [7.619, 3.341, 11.705], [5.769, 10.135, 11.696], [3.41, 6.273, 13.143], [0.265, 6.257, 5.753], [1.03, 7.616, 7.826], [5.348, 8.243, 6.378], [2.071, 10.156, 7.295], [5.714, 8.797, 8.95], [7.937, 3.423, 7.37], [9.921, 2.69, 10.592], [8.584, 0.428, 7.62], [2.71, 1.347, 10.557], [4.297, 3.638, 10.3], [4.498, 6.396, 11.956], [6.418, 3.913, 7.193], [10.377, 4.962, 6.66], [2.784, 7.264, 5.768], [5.708, 7.346, 12.564], [9.965, 7.334, 12.039], [9.16, 5.205, 10.822], [9.958, 2.048, 18.87], [0.256, 6.779, 8.99], [5.154, 1.146, 11.808], [7.689, 8.381, 11.278], [2.973, 2.084, 7.072], [9.688, 7.909, 9.57], [0.846, 8.879, 5.426], [2.412, 4.824, 15.218], [8.918, 4.305, 6.415], [7.229, 2.793, 13.205], [3.599, 0.301, 24.51], [10.219, 7.298, 23.047], [6.085, 2.049, 22.746], [8.546, 5.542, 20.502], [6.082, 5.548, 22.754], [2.207, 7.277, 20.655], [2.212, 0.255, 20.394], [4.673, 2.155, 18.83], [4.788, 5.606, 18.959], [10.412, 9.508, 14.843], [0.833, 9.047, 22.754], [10.008, 9.166, 18.946], [0.831, 5.549, 22.76], [0.722, 7.24, 19.161], [4.711, 8.893, 18.874], [2.306, 2.049, 24.138], [5.957, 0.255, 18.98], [8.847, 3.797, 24.515], [8.808, 2.054, 22.551], [7.335, 5.712, 18.746], [7.436, 0.274, 20.531], [3.561, 2.056, 22.554], [7.201, 8.923, 18.789], [10.218, 3.799, 23.044], [3.389, 2.051, 20.406], [10.493, 7.198, 17.073], [0.795, 3.772, 19.398], [8.57, 1.995, 20.412], [6.083, 9.048, 22.751], [7.445, 7.299, 20.798], [9.95, 3.753, 20.94], [3.559, 9.047, 22.558], [3.597, 3.798, 24.513], [8.805, 5.548, 22.558], [2.305, 5.547, 24.143], [3.308, 8.996, 20.338], [4.713, 7.299, 20.934], [8.614, 9.107, 20.401], [2.304, 9.047, 24.142], [0.778, 0.328, 18.966], [8.847, 0.301, 24.505], [8.846, 7.298, 24.517], [7.554, 9.047, 24.139], [9.972, 7.273, 20.82], [10.222, 0.299, 23.038], [6.406, 3.797, 24.564], [3.556, 5.548, 22.557], [7.556, 2.049, 24.135], [3.596, 7.298, 24.512], [4.971, 0.299, 23.04], [6.408, 0.3, 24.564], [1.156, 3.797, 24.57], [3.342, 5.533, 20.427], [7.554, 5.547, 24.142], [7.302, 6.16, 15.821], [5.99, 3.818, 19.043], [1.158, 0.3, 24.565], [1.156, 7.3, 24.574], [6.406, 7.299, 24.567], [1.027, 1.927, 14.214], [4.696, 0.305, 20.773], [9.945, 0.348, 20.892], [4.968, 3.798, 23.039], [8.808, 9.045, 22.556], [4.736, 3.788, 20.821], [1.986, 8.758, 18.624], [0.834, 2.05, 22.751], [4.968, 7.296, 23.041], [1.9, 5.458, 18.908], [6.03, 7.297, 19.391], [7.425, 3.83, 20.532], [2.019, 2.259, 18.793], [4.875, 5.694, 15.241], [8.998, 7.544, 14.32], [8.302, 1.83, 16.498], [7.207, 2.051, 18.795], [10.176, 0.559, 13.446], [3.345, 1.952, 16.491], [5.516, 8.573, 15.898], [7.031, 9.121, 13.83], [0.654, 3.896, 14.555], [1.359, 0.274, 17.064], [9.915, 5.372, 19.007], [0.352, 5.059, 12.86], [4.169, 7.3, 10.649], [5.753, 0.324, 17.0], [2.202, 3.783, 20.822], [8.966, 5.686, 17.143], [8.442, 1.896, 13.792], [1.267, 8.774, 16.317]]}, "structure_after_r2SCAN": {"cell_angstrom": [10.5, 10.5, 30.0], "elements": "Si Si O O Si O O Si O Si Si Si O O O O Si Si O O O O Si O O O O O Si O Si O O O O O Si O Si O Si O O O O O O O O O Si O Si Si Si Si O Si O O O O O Si Si O O O O O O Si O Hf O Hf O O O O O O O O O Hf O Hf Hf O O O O O O Hf Hf O Hf Hf O O O O O O Hf Hf O Hf Hf Hf O O Hf O Hf O O Hf O Hf O O Hf Hf O Hf O O O O O O Hf O O O O Hf O Hf O O O Ba Ba O Yb Ba Ba O Yb O O O O O O Yb O Yb", "tags": "011000010001101000101101010110100101011010111000000101110001111011010101222121111121211212211212111121122221112122212222222212112221112211221111111111111111111111", "positions_angstrom": [[4.136, 7.156, 6.625], [6.543, 8.74, 12.285], [6.942, 3.89, 14.098], [8.192, 3.64, 8.943], [0.783, 10.255, 6.277], [3.46, 0.611, 9.309], [5.888, 6.121, 8.844], [3.404, 5.86, 14.692], [10.328, 5.417, 8.222], [1.398, 2.364, 6.77], [1.23, 7.497, 6.196], [6.385, 4.744, 15.392], [9.715, 9.879, 11.502], [1.045, 3.868, 6.346], [2.861, 2.968, 10.539], [9.166, 0.664, 9.142], [3.33, 0.616, 7.702], [4.938, 7.411, 9.24], [3.026, 7.315, 15.328], [4.761, 0.127, 7.162], [5.987, 1.753, 12.99], [9.841, 3.806, 15.935], [5.347, 4.935, 7.822], [3.587, 0.856, 11.895], [4.253, 4.158, 8.731], [6.326, 3.693, 16.63], [7.31, 9.97, 7.378], [1.055, 6.228, 10.311], [9.252, 8.469, 10.963], [4.71, 5.647, 6.506], [8.714, 3.723, 10.464], [0.608, 2.029, 8.152], [0.932, 1.259, 5.642], [1.177, 0.893, 10.51], [3.703, 7.352, 8.184], [4.822, 4.8, 11.293], [5.804, 9.42, 7.446], [5.31, 2.244, 10.543], [10.512, 5.885, 11.535], [8.168, 1.87, 6.996], [10.478, 1.53, 9.578], [9.794, 10.191, 6.873], [7.639, 3.294, 11.587], [5.777, 10.038, 11.604], [3.441, 6.097, 13.051], [0.265, 6.257, 5.753], [1.03, 7.616, 7.826], [5.348, 8.243, 6.378], [2.071, 10.156, 7.295], [5.714, 8.797, 8.95], [7.937, 3.423, 7.37], [9.988, 2.717, 10.557], [8.584, 0.428, 7.62], [2.739, 1.334, 10.579], [4.358, 3.594, 10.281], [4.559, 6.314, 11.919], [6.418, 3.913, 7.193], [10.377, 4.962, 6.66], [2.784, 7.264, 5.768], [5.719, 7.293, 12.578], [9.998, 7.377, 11.969], [9.207, 5.209, 10.821], [10.163, 1.815, 18.551], [0.256, 6.779, 8.99], [5.219, 1.065, 11.73], [7.655, 8.259, 11.198], [2.973, 2.084, 7.072], [9.63, 7.861, 9.491], [0.846, 8.879, 5.426], [2.533, 4.568, 15.084], [8.918, 4.305, 6.415], [7.349, 2.688, 13.068], [3.813, 0.062, 24.15], [10.432, 7.06, 22.687], [6.299, 1.811, 22.386], [8.753, 5.303, 20.179], [6.296, 5.31, 22.394], [2.413, 7.039, 20.325], [2.444, 0.013, 20.048], [4.879, 1.908, 18.529], [5.002, 5.372, 18.652], [10.511, 9.438, 14.648], [1.047, 8.808, 22.394], [10.236, 8.964, 18.588], [1.045, 5.311, 22.4], [0.949, 6.995, 18.846], [4.938, 8.671, 18.559], [2.52, 1.811, 23.778], [6.161, 0.035, 18.698], [9.061, 3.559, 24.155], [9.022, 1.816, 22.191], [7.536, 5.461, 18.47], [7.669, 0.023, 20.177], [3.775, 1.817, 22.194], [7.428, 8.66, 18.457], [10.432, 3.56, 22.684], [3.59, 1.818, 20.08], [10.641, 6.982, 16.756], [1.007, 3.553, 19.078], [8.785, 1.762, 20.084], [6.297, 8.809, 22.391], [7.662, 7.065, 20.478], [10.163, 3.516, 20.598], [3.773, 8.808, 22.198], [3.81, 3.56, 24.153], [9.019, 5.309, 22.198], [2.518, 5.309, 23.783], [3.515, 8.75, 19.998], [4.913, 7.069, 20.588], [8.84, 8.861, 20.043], [2.518, 8.809, 23.782], [0.989, 0.136, 18.672], [9.061, 0.063, 24.145], [9.06, 7.06, 24.157], [7.767, 8.808, 23.779], [10.183, 7.059, 20.47], [10.435, 0.06, 22.678], [6.62, 3.559, 24.204], [3.77, 5.309, 22.197], [7.769, 1.811, 23.775], [3.81, 7.059, 24.152], [5.185, 0.061, 22.68], [6.622, 0.062, 24.204], [1.37, 3.558, 24.21], [3.551, 5.303, 20.088], [7.767, 5.309, 23.782], [7.395, 6.002, 15.656], [6.194, 3.573, 18.772], [1.372, 0.061, 24.205], [1.37, 7.062, 24.214], [6.619, 7.061, 24.207], [1.22, 1.794, 13.955], [4.909, 0.072, 20.448], [10.164, 0.112, 20.549], [5.182, 3.56, 22.679], [9.021, 8.806, 22.196], [4.94, 3.553, 20.494], [2.205, 8.5, 18.296], [1.047, 1.812, 22.391], [5.182, 7.058, 22.681], [2.108, 5.231, 18.584], [6.259, 7.058, 19.082], [7.649, 3.595, 20.228], [2.216, 2.039, 18.501], [4.966, 5.491, 15.097], [9.032, 7.515, 14.25], [8.45, 1.536, 16.24], [7.403, 1.827, 18.516], [10.346, 0.46, 13.222], [3.503, 1.843, 16.18], [5.549, 8.365, 15.746], [7.1, 9.098, 13.74], [0.75, 3.728, 14.382], [1.639, 0.089, 16.802], [10.138, 5.159, 18.707], [0.399, 5.138, 12.864], [4.194, 7.262, 10.653], [5.988, 0.114, 16.726], [2.415, 3.563, 20.484], [9.128, 5.459, 16.886], [8.626, 1.837, 13.581], [1.401, 8.605, 16.091]]}, "run_times": ["melt and quench of 2 cells with the learned potential PET-MAD, 64 runs (162 atoms): 2,030 to 5,521 s each on 4 vCPUs (AMD EPYC, Intel Xeon).", "r²SCAN relaxation in VASP, 128 runs (162 atoms): 865 to 6,816 s each on 16 vCPUs (AMD EPYC, Intel Xeon).", "HSE06 single point in VASP, 4 runs (162 atoms): 1,138 to 2,024 s each on 16 vCPUs (AMD EPYC, Intel Xeon)."]}